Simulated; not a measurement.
{"formula": "Y2Cu3Ga6", "space_group": "P-62m", "property": "Bader charges", "method": {"name": "r²SCAN, with Bader's analysis of the density", "program": "our DFT code", "known_error": "In our tests on over 100 crystals, our DFT code's and VASP's mean charges of an element differed by 0.01 e in the median, and by about 0.3 e at most, in perchlorates, where our DFT code's match a calculation with all the electrons."}, "notes": ["A Bader charge is not an oxidation state: in a salt it's usually smaller, and in an alloy it also counts how the atoms share the space.", "Our own script averages the atoms' charges, and gives any maximum of the density on a bond between two like atoms of a non-metal or metalloid to those atoms.", "Electrons between the atoms, as in an electride, count as an atom's unless the density has a maximum there."], "values": {"mean_charges_e": {"Y": 1.72, "Cu": -0.75, "Ga": -0.2}, "mean_basin_volumes_Å3": {"Y": 16.2, "Cu": 17.3, "Ga": 18.1}}, "structure": {"cell": {"a": 7.434, "c": 4.033}, "sites": [["Y", "2c", "1/3", "2/3", 0], ["Cu", "3g", 0.3649, 0, 0.5], ["Ga", "3f", 0.1967, 0, 0], ["Ga", "3g", 0.6872, 0, 0.5]], "relaxed_in": "r²SCAN", "starting_structure": "a calculated one from the Alexandria database"}, "ground_state": {"method": "r²SCAN", "program": "our DFT code", "energy_above_hull_meV_per_atom": 57, "magnetic_order": "none"}, "run_times": {"this_property": ["Our DFT code, r²SCAN single point with Bader charges (11 atoms, 588 k-points): 61 s on 4 vCPUs (AMD EPYC)."]}}